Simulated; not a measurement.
{"formula": "Ba3AlP3", "space_group": "P2_1/c", "property": "refractive index and optical absorption", "method": {"name": "r²SCAN+rVV10 by independent particles, moved to HSE06's gap, without excitons, local fields, phonons or spin–orbit coupling", "program": "dft", "known_error": "In our tests on 54 crystals with direct gaps over 1.2 eV, it missed the refractive index measured below the gap by 3% on average, while Abbe numbers were about a quarter too high, and absorption near the edge was often only half the measured."}, "notes": ["The onsets share the error of HSE06's gap. In our tests on 150 semiconductors to which it gave 1 to 4 eV, HSE06 missed the measured gap by 0.3 eV on average, and was up to about 1 eV too narrow in ionic ones.", "The remaining notes are on the crystal's structure and ground state.", "The gap in r²SCAN+rVV10 is typically 20 to 30% too narrow, by our tests."], "caution": "Some of these results are doubtful; see the notes after them.", "structure": {"cell": {"a": 8.82, "b": 7.769, "c": 12.578, "beta": 99.68}, "sites": [["Ba", "4e", 0.0936, 0.1737, 0.1259], ["Ba", "4e", 0.2932, 0.7321, 0.7786], ["Ba", "4e", 0.3972, 0.2334, 0.9208], ["Al", "4e", 0.1747, 0.5795, 0.038], ["P", "4e", 0.0602, 0.0712, 0.376], ["P", "4e", 0.2493, 0.6286, 0.5094], ["P", "4e", 0.3829, 0.0654, 0.6511]], "relaxed_in": "r²SCAN+rVV10", "starting_structure": "a calculated one from the Alexandria database"}, "values": {"refractive_index_at_long_wavelengths": 2.76, "electronic_permittivity": 7.61, "refractive_index_at_589_nm": 3.57, "refractive_index_at_589_nm_by_polarisation": {"at 29° from c": 3.27, "at 39° from a": 3.59, "along b": 3.85}, "birefringence_at_long_wavelengths": 0.092, "birefringence_at_589_nm": 0.577, "abbe_number": null, "onset_of_direct_absorption_at_1_per_μm_eV": 2.02, "onset_above_band_gap_eV": 0.09, "onset_of_direct_absorption_at_10_per_μm_eV": 2.14, "direct_absorption_at_589_nm_per_μm": 8.1, "efficiency_of_an_ideal_solar_cell_0.5_μm_thick_by_direct_absorption_percent": 21.1}, "ground_state": {"method": "r²SCAN+rVV10", "program": "dft", "energy_above_hull_meV_per_atom": 0, "magnetic_order": "none"}, "notes_on_the_results": {"notes": ["Every transition is moved up by 0.41 eV, which makes the least direct gap 2.02 eV, as in HSE06. The band gap in HSE06 is 1.94 eV, and without phonons nothing is absorbed between the two.", "The transition across r²SCAN+rVV10's least direct gap, at Γ, is forbidden or nearly so: its Kane energy 2|p|²/m is under 0.01 eV. The first transition at that point whose mean Kane energy is 1 eV or more lies 0.41 eV higher.", "Some polarisation reaches 1 per μm at 2.02 eV, and at 2.10 eV all of them do, a spread of 0.08 eV. The first polarisation lies along b and the last at 34° from c, 90° apart.", "Up to 9 eV, the mean ε₂, smoothed by 0.1 eV, has a peak of 11 at 5.2 eV.", "Light of 589 nm lies above the direct gap, so the index there is the real part of a complex one, which we haven't tested and which can change fast with the wavelength. The mean index rises by 0.0942 from 656 to 486 nm, for an Abbe number of 27.2, which doesn't count, since the crystal absorbs at or near those wavelengths.", "Sunlight (AM1.5G) offers 16.1 mA/cm² above the band gap of 1.94 eV, of which a film 500 nm thick on a mirror, with no reflection at its front, absorbs 14.1 by direct transitions. With only the radiative loss of a perfect absorber with that gap, a film's efficiency would be 21.1%."]}, "run_times": {"this_property": ["HSE06 single point with band energies (28 atoms, 12 k-points, bands at 9 k-points): 35 s on 32 vCPUs (AMD EPYC).", "r²SCAN+rVV10 single point with independent-particle optics (28 atoms, 24 k-points, 12-point k-mesh for the optics, 304 bands, k·p interpolation between the k-points): 57 s on 16 vCPUs (AMD EPYC).", "r²SCAN+rVV10 single point with independent-particle optics (28 atoms, 24 k-points, 1 k-point for the optics, 113 empty bands): 32 s on 16 vCPUs (AMD EPYC).", "Together these used 42 vCPU-minutes."]}}